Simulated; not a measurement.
{"material": "amorphous Ge₀.₇Zr₀.₃O₂ on monolayer WS₂", "family": "amorphous insulators on monolayer channels", "design": {"channel": "WS2", "host": "Ge", "guest": "Zr", "share": 0.3, "nitrogen": 0}, "what": "one periodic stack of amorphous Ge₀.₇Zr₀.₃O₂ and monolayer WS₂, with two interfaces", "formula": "W12Zr12Ge28H8O84S24", "method": "A stack is periodic, with one perfect trigonal prismatic sheet of 12 formula units between the two faces of a film of the insulator. The film was melted and quenched alone by the learned potential PET-MAD, with every mass set to 25 u, and four hydrogens on each face, which extra anions balance (two H₂O in an oxide). Restraints kept it within 21 Å, the anions apart, and each hydrogen on an anion near its face. That potential, with D3's dispersion, laid the sheet on the film and set the stack's height. Then r²SCAN+rVV10 relaxed its atoms for up to about eight steps at Γ, and r²SCAN at one other k-point lined up the sheet and the film's middle by the potentials at their atoms. The insulator's edges are medians over 6 cells of the glass alone, which PET-MAD quenched and r²SCAN relaxed. They are from PBE0 with 1/ε∞ of exact exchange, in one snapshot of PET-MAD's zero-point and 300 K vibrations. The sheet is cut from the 2H crystal, as r²SCAN+rVV10 relaxes that. Its edges are the free sheet's in HSE06, each moved as spin–orbit coupling moves r²SCAN's. The code is our DFT code, but for the crystal, the spin–orbit shifts and the glass's ε∞, which are VASP's.", "check_against_measurements": {"summary": "This method failed its check, against 20 barriers for holes by photoemission on MoS₂ and WS₂ of one or more layers. A change of insulator was 1.31 eV off (root mean square), where 0.5 was allowed and predicting no change gives 1.28. The values were 1.0 eV off, and the worst, one each of TiO₂ and ZnO, 2.5 eV. Three changes of channel on silica were 0.95 eV off, against 0.57. Six conduction edges by internal photoemission were from 0.4 eV too low to 1.4 eV too high. These figures are from before hydrogen was tethered to the anions in the melt. The channel's gap, which the barrier for electrons subtracts, is unchecked, as are the density, the permittivity and the bonds.", "properties": {}}, "caveats": ["The barriers rest on the dipoles of the film's faces, which the potential and the assumed amount of hydrogen set, and the standard errors leave that out. The potential feels no long-range field, and nothing keeps a film unpolarised. So a stack's barriers are for the film's middle, between faces whose own can differ by 2 eV. An insulator that is grown on a sheet may meet it quite differently, and its screening of the sheet's gap isn't included.", "A stack has a gap if r²SCAN gives it over 0.3 eV at its one k-point. The others are averaged in, and the mean is unsound if they are the majority.", "By our own rule, a cell is partly crystallised if its cations' strongest Bragg peak is over half a perfect crystal's. Glassy ones have 0.15 to 0.4 of it, and some lie between.", "The hybrid's gaps of these glasses can miss those of real films by about 2 eV either way. Silica's is 9.9 eV against a measured 8.9 (Afanas'ev and Stesmans, 2000).", "The quick quench leaves defects in some films, such as molecules of water, or silicon with under four anions."], "this_stack": {"electron_barrier_ev": 0.707, "hole_barrier_ev": 3.544, "r2scan_gap_at_one_k_point_ev": 2.408}, "mean_of_all_stacks": {"electron_barrier_ev": 0.662, "hole_barrier_ev": 3.59, "percent_with_a_gap": 100.0}, "partly_crystallised": false, "strongest_bragg_peak_of_the_cations": 0.261, "closest_pair_across_without_hydrogen": {"atoms": "S–O", "angstrom": 2.98}, "hydrogens_on_no_anion": 0, "quench_ps": 14.4, "structure_from_learned_potential": {"lattice_angstrom": [[10.97, 0.0, 0.0], [-5.485, 9.5, 0.0], [0.0, 0.0, 26.577]], "sites_fractional": [["W", 0.192, 0.6738, 0.057], ["S", 0.8589, 0.3403, 0.9982], ["S", 0.8589, 0.3414, 0.1151], ["W", 0.3591, 0.0072, 0.0574], ["S", 0.026, 0.6756, 0.9984], ["S", 0.025, 0.6732, 0.1156], ["W", 0.1906, 0.1728, 0.0577], ["S", 0.8588, 0.8404, 0.9988], ["S", 0.8582, 0.8405, 0.1161], ["W", 0.3584, 0.5077, 0.0571], ["S", 0.0254, 0.1734, 0.9985], ["S", 0.0242, 0.1739, 0.1162], ["W", 0.5256, 0.8401, 0.0563], ["S", 0.1917, 0.5071, 0.9983], ["S", 0.1916, 0.5076, 0.1159], ["W", 0.5266, 0.3406, 0.0577], ["S", 0.1923, 0.0074, 0.9991], ["S", 0.1922, 0.0067, 0.1163], ["W", 0.6916, 0.6737, 0.0572], ["S", 0.3591, 0.3393, 0.9998], ["S", 0.3585, 0.3412, 0.1158], ["W", 0.8585, 0.0072, 0.0573], ["S", 0.525, 0.6723, 0.998], ["S", 0.525, 0.6742, 0.1157], ["W", 0.6917, 0.1734, 0.057], ["S", 0.3579, 0.8407, 0.998], ["S", 0.3606, 0.8403, 0.1149], ["W", 0.8591, 0.5079, 0.0566], ["S", 0.525, 0.174, 0.9986], ["S", 0.5261, 0.174, 0.1162], ["W", 0.0254, 0.8405, 0.0575], ["S", 0.6917, 0.5072, 0.9984], ["S", 0.6939, 0.5082, 0.1157], ["W", 0.0257, 0.3401, 0.0571], ["S", 0.693, 0.0078, 0.998], ["S", 0.6911, 0.0068, 0.1155], ["Ge", 0.2033, 0.7522, 0.2678], ["O", 0.7908, 0.7092, 0.7442], ["O", 0.3798, 0.1448, 0.5578], ["Ge", 0.4682, 0.1636, 0.613], ["O", 0.255, 0.5839, 0.8105], ["Ge", 0.435, 0.8478, 0.4959], ["O", 0.8373, 0.1764, 0.6047], ["O", 0.7585, 0.6585, 0.6031], ["O", 0.7873, 0.0905, 0.8118], ["O", 0.8274, 0.6446, 0.4461], ["Zr", 0.9148, 0.4539, 0.706], ["O", 0.6295, 0.9835, 0.2771], ["O", 0.0311, 0.244, 0.4423], ["Ge", 0.1801, 0.9272, 0.3656], ["Zr", 0.7214, 0.6202, 0.3752], ["Zr", 0.6919, 0.0574, 0.6744], ["O", 0.0341, 0.8751, 0.9011], ["O", 0.0866, 0.4769, 0.6751], ["O", 0.0197, 0.9204, 0.794], ["O", 0.6953, 0.2339, 0.538], ["O", 0.8972, 0.9274, 0.4539], ["O", 0.059, 0.5822, 0.2703], ["O", 0.0221, 0.2402, 0.7421], ["O", 0.2956, 0.4284, 0.4753], ["O", 0.3453, 0.6313, 0.617], ["O", 0.5261, 0.4336, 0.2201], ["O", 0.2402, 0.9023, 0.7451], ["O", 0.8509, 0.1861, 0.2145], ["Ge", 0.9271, 0.9847, 0.3455], ["O", 0.0971, 0.0302, 0.365], ["O", 0.558, 0.7649, 0.3484], ["O", 0.3287, 0.7059, 0.7181], ["Ge", 0.9296, 0.2483, 0.7943], ["O", 0.9761, 0.5344, 0.8914], ["Ge", 0.1998, 0.2855, 0.7347], ["O", 0.5609, 0.072, 0.6118], ["Zr", 0.0658, 0.5676, 0.8252], ["O", 0.177, 0.0862, 0.4813], ["Zr", 0.2201, 0.9689, 0.5272], ["O", 0.3366, 0.0649, 0.659], ["O", 0.8459, 0.0594, 0.3793], ["Ge", 0.1438, 0.0445, 0.6575], ["O", 0.9966, 0.7964, 0.5257], ["O", 0.8802, 0.5717, 0.6624], ["O", 0.8241, 0.3804, 0.4531], ["O", 0.6856, 0.7261, 0.5192], ["O", 0.6128, 0.969, 0.51], ["O", 0.309, 0.4304, 0.8949], ["Ge", 0.6403, 0.4831, 0.5891], ["Ge", 0.0073, 0.2068, 0.5869], ["O", 0.1117, 0.1359, 0.872], ["Ge", 0.9767, 0.7926, 0.7467], ["O", 0.2857, 0.5249, 0.3845], ["O", 0.5519, 0.7055, 0.7776], ["O", 0.564, 0.5094, 0.327], ["Zr", 0.1944, 0.5825, 0.5549], ["O", 0.4439, 0.8822, 0.8057], ["O", 0.1699, 0.8643, 0.3045], ["O", 0.5855, 0.7074, 0.2482], ["O", 0.7723, 0.2492, 0.6987], ["Ge", 0.4484, 0.6698, 0.3978], ["O", 0.1126, 0.7825, 0.4064], ["Ge", 0.0248, 0.0966, 0.4753], ["O", 0.3871, 0.9872, 0.4728], ["O", 0.5832, 0.6921, 0.6717], ["Ge", 0.1157, 0.9878, 0.8502], ["Ge", 0.8082, 0.1179, 0.275], ["O", 0.195, 0.7763, 0.6471], ["O", 0.2881, 0.8097, 0.5361], ["O", 0.0192, 0.87, 0.6841], ["O", 0.6645, 0.9231, 0.6047], ["O", 0.9057, 0.3936, 0.784], ["O", 0.2987, 0.0503, 0.8384], ["O", 0.5628, 0.6144, 0.426], ["Zr", 0.9832, 0.5818, 0.4279], ["Zr", 0.489, 0.5363, 0.4991], ["O", 0.0496, 0.3384, 0.8448], ["O", 0.4311, 0.6815, 0.526], ["O", 0.1317, 0.5529, 0.4755], ["O", 0.0239, 0.4351, 0.3927], ["O", 0.4252, 0.7898, 0.4335], ["O", 0.1188, 0.3784, 0.569], ["O", 0.3069, 0.4343, 0.698], ["Zr", 0.8601, 0.4714, 0.2878], ["O", 0.7344, 0.3404, 0.234], ["O", 0.2212, 0.8235, 0.2076], ["O", 0.4877, 0.4974, 0.5761], ["O", 0.3575, 0.0564, 0.3733], ["O", 0.0729, 0.1535, 0.6368], ["Ge", 0.4005, 0.7163, 0.7799], ["Ge", 0.85, 0.7767, 0.4918], ["O", 0.205, 0.139, 0.7149], ["Zr", 0.5753, 0.7162, 0.599], ["Ge", 0.6745, 0.3261, 0.4902], ["O", 0.8344, 0.8021, 0.3462], ["O", 0.9946, 0.6421, 0.7589], ["O", 0.5886, 0.3398, 0.6291], ["Ge", 0.2686, 0.5617, 0.6756], ["O", 0.1638, 0.7728, 0.8397], ["O", 0.8436, 0.5256, 0.3628], ["O", 0.3523, 0.7401, 0.2814], ["Ge", 0.6139, 0.5672, 0.265], ["Ge", 0.3196, 0.8937, 0.6883], ["O", 0.9221, 0.0504, 0.2853], ["O", 0.2797, 0.3247, 0.7941], ["O", 0.7872, 0.5989, 0.2666], ["Ge", 0.4735, 0.1055, 0.4233], ["Zr", 0.8424, 0.232, 0.3952], ["O", 0.1207, 0.9536, 0.5977], ["Ge", 0.6751, 0.7662, 0.7275], ["Ge", 0.5319, 0.8027, 0.2869], ["Ge", 0.165, 0.4368, 0.4358], ["O", 0.7508, 0.9491, 0.7205], ["Ge", 0.681, 0.0752, 0.5639], ["Ge", 0.196, 0.3105, 0.851], ["O", 0.032, 0.5957, 0.5736], ["O", 0.6561, 0.4582, 0.5224], ["O", 0.5267, 0.2741, 0.4505], ["Ge", 0.3015, 0.9113, 0.8073], ["Zr", 0.9945, 0.7252, 0.614], ["O", 0.9524, 0.0933, 0.5346], ["O", 0.6353, 0.127, 0.4059], ["O", 0.4979, 0.9668, 0.7002], ["O", 0.8344, 0.2605, 0.3167], ["H", 0.8021, 0.2398, 0.2097], ["H", 0.1926, 0.8934, 0.2081], ["H", 0.6641, 0.3547, 0.2175], ["H", 0.4542, 0.4412, 0.2019], ["H", 0.9343, 0.4492, 0.9113], ["H", 0.0379, 0.7894, 0.8961], ["H", 0.7644, 0.0244, 0.7837], ["H", 0.334, 0.3838, 0.9206]]}, "structure_after_r2scan": {"lattice_angstrom": [[10.97, 0.0, 0.0], [-5.485, 9.5, 0.0], [0.0, 0.0, 26.577]], "sites_fractional": [["W", 0.2051, 0.686, 0.0572], ["S", 0.872, 0.3517, 0.9982], ["S", 0.8725, 0.3532, 0.1156], ["W", 0.3722, 0.0192, 0.0576], ["S", 0.0391, 0.6871, 0.9981], ["S", 0.0373, 0.6845, 0.116], ["W", 0.2042, 0.1849, 0.0576], ["S", 0.8716, 0.8526, 0.9985], ["S", 0.8715, 0.8524, 0.1166], ["W", 0.3718, 0.5201, 0.0572], ["S", 0.0389, 0.1856, 0.9981], ["S", 0.0383, 0.1858, 0.1166], ["W", 0.5389, 0.8523, 0.0566], ["S", 0.2051, 0.5197, 0.9981], ["S", 0.2052, 0.5196, 0.1165], ["W", 0.5401, 0.3525, 0.0577], ["S", 0.2055, 0.0192, 0.9986], ["S", 0.205, 0.0189, 0.1165], ["W", 0.7051, 0.6857, 0.0573], ["S", 0.3726, 0.3516, 0.9995], ["S", 0.3719, 0.353, 0.1161], ["W", 0.872, 0.0193, 0.0574], ["S", 0.5386, 0.6852, 0.9978], ["S", 0.5385, 0.6862, 0.1162], ["W", 0.7049, 0.185, 0.0572], ["S", 0.3716, 0.8529, 0.9979], ["S", 0.3735, 0.8521, 0.1158], ["W", 0.872, 0.5196, 0.0567], ["S", 0.5385, 0.1856, 0.9984], ["S", 0.5392, 0.1855, 0.1168], ["W", 0.0383, 0.8524, 0.0574], ["S", 0.7049, 0.5191, 0.998], ["S", 0.7068, 0.5199, 0.1164], ["W", 0.0394, 0.3525, 0.0572], ["S", 0.7059, 0.0193, 0.9979], ["S", 0.7043, 0.0179, 0.1162], ["Ge", 0.1986, 0.7579, 0.2673], ["O", 0.786, 0.7016, 0.7428], ["O", 0.3746, 0.1412, 0.5576], ["Ge", 0.464, 0.1585, 0.6124], ["O", 0.246, 0.5748, 0.8085], ["Ge", 0.4359, 0.8454, 0.4951], ["O", 0.8364, 0.1731, 0.6024], ["O", 0.7555, 0.6549, 0.6036], ["O", 0.7811, 0.0854, 0.8104], ["O", 0.8232, 0.6395, 0.4448], ["Zr", 0.9102, 0.4466, 0.705], ["O", 0.6245, 0.9847, 0.2712], ["O", 0.0359, 0.2436, 0.4416], ["Ge", 0.1762, 0.9288, 0.3677], ["Zr", 0.7173, 0.6043, 0.372], ["Zr", 0.6869, 0.05, 0.6741], ["O", 0.0291, 0.8687, 0.9001], ["O", 0.0827, 0.4708, 0.6738], ["O", 0.0132, 0.913, 0.7927], ["O", 0.6818, 0.2282, 0.5398], ["O", 0.8991, 0.9275, 0.4528], ["O", 0.0524, 0.5894, 0.2725], ["O", 0.0177, 0.2331, 0.7416], ["O", 0.3003, 0.4311, 0.4737], ["O", 0.3431, 0.6255, 0.6167], ["O", 0.5145, 0.4182, 0.2279], ["O", 0.2336, 0.8933, 0.7437], ["O", 0.8651, 0.197, 0.2172], ["Ge", 0.9158, 0.9773, 0.3488], ["O", 0.0884, 0.0267, 0.3665], ["O", 0.5512, 0.7876, 0.3481], ["O", 0.326, 0.7003, 0.7169], ["Ge", 0.9264, 0.2423, 0.7942], ["O", 0.956, 0.5253, 0.888], ["Ge", 0.1957, 0.2792, 0.7344], ["O", 0.5556, 0.0655, 0.6115], ["Zr", 0.0575, 0.5609, 0.8249], ["O", 0.1799, 0.0813, 0.4786], ["Zr", 0.2179, 0.9636, 0.5264], ["O", 0.3322, 0.0584, 0.6582], ["O", 0.8401, 0.0589, 0.3817], ["Ge", 0.1406, 0.0389, 0.6568], ["O", 0.9962, 0.7931, 0.5232], ["O", 0.8789, 0.5673, 0.6612], ["O", 0.8285, 0.3779, 0.4573], ["O", 0.6882, 0.7273, 0.5188], ["O", 0.6138, 0.969, 0.5092], ["O", 0.3049, 0.4254, 0.8939], ["Ge", 0.6369, 0.4798, 0.5895], ["Ge", 0.0075, 0.204, 0.5859], ["O", 0.1038, 0.1283, 0.8696], ["Ge", 0.9723, 0.7859, 0.7456], ["O", 0.2864, 0.527, 0.3829], ["O", 0.546, 0.6985, 0.7774], ["O", 0.5285, 0.5167, 0.3343], ["Zr", 0.1939, 0.5808, 0.5545], ["O", 0.438, 0.875, 0.8049], ["O", 0.1716, 0.8695, 0.3066], ["O", 0.579, 0.7028, 0.2498], ["O", 0.7675, 0.2428, 0.6966], ["Ge", 0.452, 0.6706, 0.3951], ["O", 0.1101, 0.782, 0.4077], ["Ge", 0.0297, 0.096, 0.4739], ["O", 0.3887, 0.9871, 0.4729], ["O", 0.5776, 0.6864, 0.6718], ["Ge", 0.1097, 0.9802, 0.8491], ["Ge", 0.8046, 0.1142, 0.2748], ["O", 0.1936, 0.7701, 0.6451], ["O", 0.2882, 0.8076, 0.5353], ["O", 0.0156, 0.8637, 0.683], ["O", 0.6614, 0.9193, 0.6046], ["O", 0.903, 0.387, 0.7821], ["O", 0.2926, 0.0441, 0.8362], ["O", 0.5674, 0.6201, 0.425], ["Zr", 0.9841, 0.5804, 0.4299], ["Zr", 0.4936, 0.5399, 0.4975], ["O", 0.0448, 0.3327, 0.8447], ["O", 0.4332, 0.6818, 0.5266], ["O", 0.1337, 0.5508, 0.4753], ["O", 0.0239, 0.4333, 0.3934], ["O", 0.4218, 0.7831, 0.4337], ["O", 0.1181, 0.376, 0.5683], ["O", 0.3028, 0.4277, 0.6974], ["Zr", 0.8584, 0.4608, 0.2911], ["O", 0.7464, 0.3588, 0.2314], ["O", 0.21, 0.8321, 0.2082], ["O", 0.4864, 0.4958, 0.575], ["O", 0.3519, 0.0627, 0.3755], ["O", 0.071, 0.1495, 0.6361], ["Ge", 0.3936, 0.7082, 0.7795], ["Ge", 0.8491, 0.7747, 0.4895], ["O", 0.2008, 0.1329, 0.7143], ["Zr", 0.5725, 0.7122, 0.5993], ["Ge", 0.6749, 0.3265, 0.4913], ["O", 0.8227, 0.7957, 0.3512], ["O", 0.9887, 0.6346, 0.7575], ["O", 0.5825, 0.3351, 0.629], ["Ge", 0.2648, 0.5549, 0.6751], ["O", 0.1577, 0.766, 0.8383], ["O", 0.8415, 0.508, 0.3669], ["O", 0.3458, 0.7384, 0.2753], ["Ge", 0.5855, 0.5544, 0.2719], ["Ge", 0.3155, 0.8859, 0.6875], ["O", 0.9083, 0.0376, 0.2878], ["O", 0.2759, 0.3204, 0.7937], ["O", 0.7529, 0.5739, 0.2877], ["Ge", 0.4716, 0.1084, 0.424], ["Zr", 0.8409, 0.2328, 0.3966], ["O", 0.1157, 0.9478, 0.5967], ["Ge", 0.6697, 0.7588, 0.7277], ["Ge", 0.525, 0.805, 0.2846], ["Ge", 0.1688, 0.4373, 0.4344], ["O", 0.7459, 0.9417, 0.7201], ["Ge", 0.6778, 0.0719, 0.5638], ["Ge", 0.1912, 0.3044, 0.8507], ["O", 0.0296, 0.5928, 0.5713], ["O", 0.6591, 0.4599, 0.5231], ["O", 0.5289, 0.2785, 0.4509], ["Ge", 0.2956, 0.9044, 0.8061], ["Zr", 0.9917, 0.7205, 0.6132], ["O", 0.9594, 0.0918, 0.5336], ["O", 0.6333, 0.132, 0.4053], ["O", 0.4939, 0.9611, 0.7], ["O", 0.83, 0.2562, 0.3175], ["H", 0.8159, 0.2486, 0.2092], ["H", 0.1928, 0.9101, 0.2113], ["H", 0.664, 0.3578, 0.2178], ["H", 0.4517, 0.4224, 0.2032], ["H", 0.917, 0.4521, 0.913], ["H", 0.0319, 0.7825, 0.8958], ["H", 0.7608, 0.0179, 0.7831], ["H", 0.3362, 0.3833, 0.9192]]}, "definitions": "The barrier for holes is the channel's valence edge less the insulator's, and that for electrons is the insulator's conduction edge less the channel's. By our own rule, the glass's valence edge passes over one filled level for every 20 anions, which in oxides usually puts it 0.2 to 0.7 eV under the highest, and with nitrogen can put it further. Its conduction edge passes over up to as many empty levels that are spread over fewer than ten atoms.", "run_times": ["r²SCAN and HSE06 on the channel in our DFT code, 2 runs (3 to 12 atoms): 22 to 28 s each on 16 vCPUs (AMD EPYC, Intel Xeon).", "melt, quench and vibrations of the glass with PET-MAD, 6 runs (111 atoms): 2,036 to 2,471 s each on 4 vCPUs (AMD EPYC).", "r²SCAN relaxation of the glass in our DFT code, 6 runs (111 atoms): 193 to 718 s each on 16 vCPUs (AMD EPYC, Intel Xeon).", "levels of the glass in our DFT code, once with HSE06 and twice with dielectric-dependent PBE0, 6 runs (111 atoms): 294 to 1,999 s each on 16 vCPUs (AMD EPYC, Intel Xeon).", "melt and quench of the film with PET-MAD, 16 runs (132 atoms): 1,070 to 3,386 s each on 4 vCPUs (AMD EPYC, Intel Xeon).", "relaxation of the sheet on the film with PET-MAD and D3, 16 runs (168 atoms): 428 to 633 s each on 4 vCPUs (AMD EPYC).", "r²SCAN+rVV10 relaxation of the stack in our DFT code, 16 runs (168 atoms): 68 to 297 s each on 16 vCPUs (AMD EPYC, Intel Xeon)."]}